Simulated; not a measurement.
{"formula": "Pb0.733Cu0.267S", "space_group": "Fm-3m", "property": "random alloy", "of": {"alloy": "Pb1-xCuxS", "x": 0.267}, "method": {"name": "r²SCAN+rVV10 on a special quasirandom cell of 60 atoms, at 0 K and without the entropy of mixing", "program": "The DFT code, and icet 4.0 for the arrangement", "known_error": "We have no test on such alloys, and in our tests on eight alloys of two metals, the mixing energy missed the measured or fitted one by 17 meV per atom on average, and by 48 in Cu–Au."}, "notes": ["Pb and Cu differ by an odd number of valence electrons. The cell has no spin and no defect to compensate that, where a real alloy may trap or compensate its carriers.", "The distances are means over each shared site's 6 nearest atoms in the structure that is given, and leave out any bond that the cell has formed since.", "The formation energy is relative to fcc Cu, fcc Pb and orthorhombic S₈."], "caution": "Some of these results are doubtful; see the notes after them.", "structure": {"cell": {"a": 5.754}, "sites": [[{"Pb": 0.733, "Cu": 0.267}, "4a", 0, 0, 0], ["S", "4b", 0.5, 0.5, 0.5]], "relaxed_in": "r²SCAN+rVV10", "starting_structure": "one between the relaxed PbS and CuS, both begun in the structure of PbS, which is a measured one from the Crystallography Open Database"}, "values": {"mixing_energy_meV_per_atom": 90.3, "interaction_parameter_eV_per_shared_site": 0.924, "formation_energy_eV_per_atom": -0.455, "density_g_per_cm3": 7.02, "volume_Å3_per_atom": 23.77, "volume_above_vegards_law_percent": 5.8, "mean_lengths_of_the_given_structures_bonds_Å": {"Pb–S": 2.97, "Cu–S": 2.81}}, "ground_state": {"method": "r²SCAN+rVV10", "program": "dft", "energy_above_hull_meV_per_atom": 114}, "notes_on_the_results": {"notes": ["The cell didn't keep the structure that is given, since its atoms moved up to 1.3 Å from their sites, so its values are those of a distorted form.", "The cell has no gap in r²SCAN+rVV10, so HSE06 wasn't run.", "By a learned potential, CuS would distort in this structure and gain 57 meV per atom. Its energy and volume leave that out, while the alloy's cell was free to distort, so the mixing energy may be too low, and the departure from Vegard's law may be the distortion's.", "Among measured and predicted phases the hull is of PbS (Fm-3m) and CuS (R-3m), and lies 24 meV per atom below the end members in this structure, from which the mixing energy is taken.", "The mixing energy takes the end members on their usual meshes, and would be 90.7 meV per atom with them on the cell's own k-points. In our tests on small cells of metals, the k-points left errors of up to 4 meV per atom in the mixing energy.", "Neither end member was found to have moments, and the cell was calculated without spin. Another cell, which was started with parallel spins on Cu, gave a mixing energy of 91.1 meV per atom, at x = 0.267.", "The structure is the supercell's average, in PbS's symmetry, and the atoms lie up to 1.32 Å from its sites. A learned potential took the relaxation's first steps, and DFT finished it.", "The CuS on the hull lies 8 meV per atom below a measured form, which is in space group P6_3/mmc (COD 9009723)."]}, "run_times": {"this_property": ["r²SCAN+rVV10 single point, 2 runs (2 atoms, 6×6×6 k-mesh): 3 s and 5 s (spin-polarised) on 4 vCPUs (Intel Xeon 6975P-C).", "r²SCAN+rVV10 relaxation, 2 runs (2 atoms): 5 s (7×7×7 k-mesh, 5 steps) and 5 s (9×9×9 k-mesh, 4 steps) on 4 vCPUs (Intel Xeon 6975P-C).", "r²SCAN+rVV10 single point with band energies, 2 runs (2 atoms, 432 k-points): 3 s (bands at 12 k-points) and 9 s (bands at 97 k-points) on 4 vCPUs.", "r²SCAN+rVV10+SOC single point with band energies, 2 runs (2 atoms, 6×6×6 k-mesh): 3 s (bands at 7 k-points) and 6 s (with a search for the band edges over many further k-points) on 4 vCPUs.", "The learned potential PET-MAD, first guess at the structure, which DFT may not use (2 atoms): 12 s on 4 vCPUs (AMD EPYC).", "r²SCAN+rVV10 single point, 9 runs: from 6 s (2 atoms, 12×12×12 k-mesh, light settings) to 35 s (2 atoms, 2,400 k-points) on 4 vCPUs (Intel Xeon), summing to 1.9 min.", "r²SCAN+rVV10 single point, 3 runs: from 15 s (2 atoms, 2,400 k-points) to 11 min (60 atoms, 80 k-points, spin-polarised) on 16 vCPUs (Intel Xeon), summing to 15 min.", "r²SCAN+rVV10 relaxation, 5 runs (2 atoms): from 6 s (11×11×11 k-mesh, 2 steps) to 17 s (9×9×9 k-mesh, spin-polarised, 7 steps) on 4 vCPUs (Intel Xeon), summing to 63 s.", "r²SCAN+rVV10 relaxation, 2 runs (60 atoms, 36 k-points): 9.2 min (8 steps) and 26 min (spin-polarised, 7 steps) on 16 vCPUs (Intel Xeon).", "r²SCAN+rVV10 single point with band energies (2 atoms, 12×12×12 k-mesh, bands at 232 k-points): 10 s on 4 vCPUs (Intel Xeon).", "The learned potential PET-OMat, relaxations of the shaken end members, with the choice of their supercell (60 atoms): 2.0 min on 4 vCPUs (AMD EPYC).", "icet and the learned potential PET-OMat, search for a special quasirandom structure, and its relaxation to start DFT from (60 atoms): 76 s on 4 vCPUs (AMD EPYC).", "r²SCAN+rVV10 relaxation, unconverged (60 atoms, 36 k-points, 6 steps): 5.9 min on 16 vCPUs (Intel Xeon).", "Together these used 15 vCPU-hours.", "Of these, the runs added for a random alloy's supercell (methods run: r²SCAN+rVV10, a learned potential) used 15 vCPU-hours.", "A calculation may also rest on runs that weren't added for it.", "Its runs, timed or not, include those on its pure end members."]}}